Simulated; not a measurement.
{"formula": "LiV3O8", "space_group": "P2_1/m", "property": "the optical frequencies, with the atoms that move in each", "method": {"name": "lattice dynamics at Γ, starting from the crystal as relaxed in MS2", "program": "VASP 6.6.1", "run_in": "MS2", "as_run": ["VASP calculated the vibrations at Γ from displacements in MS2, for the relaxed crystal."], "in_general": "The harmonic frequencies at the zone centre of the primitive cell are calculated in the ground state's own method and magnetic order, for a metal or an insulator. They leave out the longitudinal shift, anharmonicity and the rest of the zone, so they can't show that a crystal is stable. Against 15 or more crystals' measurements, r²SCAN's and HSE06's highest frequency was typically 2 or 3% off, more if soft. Our DFT code gives the force constants, or VASP the forces on displaced atoms, from which our own scripts take them. The scripts impose the crystal's symmetry and the acoustic sum rule, and find the modes."}, "notes": ["VASP calculated the vibrations at Γ from displacements in MS2, for the relaxed crystal."], "caution": "Some of these results are doubtful; see the notes after them.", "values": {"lowest_optical_vibration_at_Γ_in_cm⁻¹": -79, "highest_vibration_at_Γ_without_the_longitudinal_shift_in_cm⁻¹": 1058}, "structure": {"cell": {"a": 6.695, "b": 3.556, "c": 11.705, "beta": 104.66}, "sites": [["Li", "2e", 0.1841, 0.25, 0.182], ["V", "2e", 0.6955, 0.25, 0.0386], ["V", "2e", 0.7309, 0.25, 0.3071], ["V", "2e", 0.8716, 0.25, 0.5809], ["O", "2e", 0.0506, 0.25, 0.4287], ["O", "2e", 0.1816, 0.25, 0.6753], ["O", "2e", 0.3933, 0.25, 0.9587], ["O", "2e", 0.5038, 0.25, 0.2201], ["O", "2e", 0.6698, 0.25, 0.4514], ["O", "2e", 0.7664, 0.25, 0.6896], ["O", "2e", 0.8223, 0.25, 0.9383], ["O", "2e", 0.8742, 0.25, 0.1739]], "relaxed_in": "MS2", "starting_structure": "a calculated one from the Materials Project"}, "notes_on_the_results": {"notes": ["Optical vibrations at Γ in cm⁻¹, each with the element that has the largest share of its kinetic energy: 79i (96% Li), 76i (95% Li), 67 (78% V), 73 (57% O), 76 (69% V), 83 (51% V), 102 (71% V), 122 (62% V), 143 (71% V), 145 (50% O), 149 (50% V), 170 (63% V), 183 (66% Li), 183 (73% Li), 195 (46% O), 213 (87% O), 217 (57% O), 218 (67% O), 221 (58% O), 231 (67% O), 240 (86% O), 241 (82% O), 244 (93% O), 246 (73% O), 257 (77% O), 260 (63% O), 262 (78% O), 269 (87% O), 270 (67% O), 278 (66% O), 282 (75% O), 283 (77% O), 304 (54% O), 312 (74% O), 315 (92% O), 316 (92% O), 318 (79% O), 323 (50% O), 325 (51% O), 329 (44% O), 348 (60% O), 386 (86% O), 387 (80% O), 445 (88% O), 452 (96% O), 469 (93% O), 478 (89% O), 482 (88% O), 506 (83% O), 512 (95% O), 525 (84% O), 526 (84% O), 543 (98% O), 570 (76% O), 599 (70% O), 631 (66% O), 635 (98% O), 674 (98% O), 722 (87% O), 726 (80% O), 740 (97% O), 806 (75% O), 828 (82% O), 978 (76% O), 991 (76% O), 1004 (75% O), 1013 (74% O), 1046 (74% O), 1058 (74% O). In a polar crystal these are the transverse frequencies.", "An imaginary frequency means that in MS2 the crystal would distort along that vibration. Moving the atoms along the vibration at 79i cm⁻¹ would lower the space group to P-1.", "With an imaginary vibration, no element's frequency in step with its copies is given, nor the root mean square of all."], "on_the_method": {"caveats": ["An imaginary frequency means that in MS2 the crystal would distort along that vibration."]}}, "run_times": {"this_calculation": ["VASP, MS2 forces in one displaced cell for Γ phonons, 48 runs (24 atoms, 60 k-points): 5.0 to 19 min each on 16 vCPUs, summing to 7.5 h."]}}